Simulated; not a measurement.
{"formula": "CuMg14ZnO16", "space_group": "Pmmm", "property": "effective masses", "method": {"name": "r²SCAN without spin–orbit coupling or phonons, as the bare bands' conductivity masses, averaged over each edge's carriers at 300 K", "program": "The DFT code and BoltzTraP2 26.3.1"}, "notes": ["A carrier's mass is the harmonic mean over directions.", "The distance to the next band is the least at one k-point, among the states within 0.1 eV of the edge.", "The moments are held in their order, which a real crystal may have lost at 300 K. Another order, even of nearly the same energy, can halve or double a heavy mass.", "Values are capped at 50 mₑ. A heavier mass is only rough, and the interpolation's noise can make it far too light.", "The calculated cell is nearly 32 copies of a smaller one. That folds the bands, so the next band can be the same one, brought from another wavevector.", "The remaining notes are on the crystal's structure and ground state.", "r²SCAN can choose the wrong magnetic order, or give one to a crystal that really has none."], "caution": "Some of these results are doubtful; see the notes after them.", "values": {"electron_mass_mₑ": 3.6, "electron_masses_by_direction_mₑ": {"along a": 1.4, "along b": 8.7, "along c": "over 50"}, "electron_density_of_states_mass_mₑ": 7.3, "effective_density_of_conduction_states_at_300_K_per_cm3": 5e+20, "distance_to_the_next_conduction_band_of_its_spin_eV": 2.58, "hole_mass_mₑ": 4.8, "hole_masses_by_direction_mₑ": {"along a": 2.0, "along c": 8.0, "along b": "over 50"}, "hole_density_of_states_mass_mₑ": 5.3, "effective_density_of_valence_states_at_300_K_per_cm3": 3.1e+20, "distance_to_the_next_valence_band_of_its_spin_eV": 0.56}, "structure": {"cell": {"a": 4.199, "b": 8.372, "c": 8.491}, "sites": [["Cu", "1a", 0, 0, 0], ["Mg", "1c", 0, 0, 0.5], ["Mg", "1g", 0, 0.5, 0.5], ["Mg", "2o", 0.5, 0.2474, 0], ["Mg", "2p", 0.5, 0.2498, 0.5], ["Mg", "2s", 0.5, 0, 0.251], ["Mg", "2t", 0.5, 0.5, 0.2497], ["Mg", "4u", 0, 0.2474, 0.2508], ["Zn", "1e", 0, 0.5, 0], ["O", "1b", 0.5, 0, 0], ["O", "1d", 0.5, 0, 0.5], ["O", "1f", 0.5, 0.5, 0], ["O", "1h", 0.5, 0.5, 0.5], ["O", "2m", 0, 0.2416, 0], ["O", "2n", 0, 0.2526, 0.5], ["O", "2q", 0, 0, 0.261], ["O", "2r", 0, 0.5, 0.2496], ["O", "4v", 0.5, 0.2503, 0.2486]], "relaxed_in": "r²SCAN", "starting_structure": "a calculated one from the Materials Project"}, "ground_state": {"method": "r²SCAN", "program": "dft", "energy_above_hull_meV_per_atom": 20, "magnetic_order": "antiferromagnetic"}, "notes_on_the_results": {"notes": ["Electrons: 1.39 mₑ along a, 8.67 along b and 300 along c, with a harmonic mean of 3.57. Their density-of-states mass, with all bands and valleys, is 7.32 mₑ. At the edge's own wavevector, the next band of its spin lies 4.02 eV higher. Among the states within 0.1 eV of the edge, that vertical distance falls to about 2.58 eV.", "Holes: 2.00 mₑ along a, 7.97 along c and 230 along b, with a harmonic mean of 4.77. Their density-of-states mass, with all bands and valleys, is 5.35 mₑ. At the edge's own wavevector, the next band of its spin lies 0.67 eV lower. Among the states within 0.1 eV of the edge, that vertical distance falls to about 0.56 eV.", "The gap of these bands, 0.54 eV, is well under HSE06's, 3.05, but HSE06 can overstate the gaps of such compounds, so either may be the nearer.", "The remaining notes are on the crystal's structure and ground state.", "Without a U, the gap in r²SCAN of a compound with moments on an open d shell can be several times too narrow."], "on_the_method": {"known_error": "We have no test on magnets or on bands as narrow as its electrons' and holes', whose masses depend strongly on the functional, and whose real carriers often hop as small polarons."}}, "run_times": {"this_property": ["r²SCAN single point with band energies, 7 runs (64 atoms, 360 k-points, spin-polarised): from 2.0 min (bands at 24 k-points) to 5.1 min (bands at 160 k-points) on 16 vCPUs (AMD EPYC), summing to 28 min.", "BoltzTraP2, band interpolation and Boltzmann transport (64 atoms, 4 bands, 399 irreducible k-points): 3 s on 4 vCPUs (AMD EPYC).", "Together these used 7.4 vCPU-hours."]}}